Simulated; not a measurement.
{"formula": "Ti6PtAs2", "space_group": "P-62m", "property": "optical response and colour of a metal", "method": {"name": "r²SCAN", "program": "dft", "known_error": "In our tests on 21 metals, its reflectance near 633 nm missed the measured one by 4 percentage points in the median, but by 19 to 28 in copper, TiN and AuAl₂, and in an earlier test by 38 in VN."}, "notes": ["The spectrum is that of independent particles, without local fields or spin–orbit coupling. The free electrons' damping isn't calculated, but taken as 0.1 eV. The transitions between bands are smeared by 0.1 eV, and their lifetimes, which would smooth peaks and dips, are left out.", "A reflectance is a flat surface's at normal incidence, and the colour is that of its mirror reflection in daylight. They and ε are means over polarisations. The film is free-standing and has that mean ε, and the sunlight is AM1.5G. The sphere is far smaller than the wavelength, and a value for a range is a mean over photon energy. The dip is the lowest clear local minimum from 390 to 750 nm, and its place is only rough.", "The lowest plasmon is taken as the first energy at which ε₁ rises through zero with an ε₂ under 2, or under 5 if that zero is sharp. The strongest peak of energy loss can lie far higher. Over 8 eV ε₁ often grazes zero, so the plasmon can be many eV wide, and another zero could have counted. Its energy hasn't been tested against measurement."], "values": {"unscreened_plasma_energy_of_free_electrons_eV": 3.15, "least_unscreened_plasma_energy_over_polarisations_eV": 2.08, "polarisation_of_plasmon_and_onset": "along c", "lowest_plasmon_eV": 17.7, "interband_onset_eV": null, "reflectance_percent": {"450 nm": 49, "550 nm": 55, "633 nm": 61, "650 nm": 61}, "permittivity_at_633_nm": {"ε1": -4.0, "ε2": 25}, "dip_in_reflectance": {"wavelength_nm": 460, "reflectance_percent": 49}, "interband_ε2": {"0.5 eV": 53, "0.75 eV": 45, "1 eV": 32, "1.25 eV": 40, "1.5 eV": 37, "2 eV": 23, "3 eV": 17, "5 eV": 7.7}, "plasmonic_quality_−ε1/ε2_at_633_nm": 0.16, "colour_CIELAB": {"L*": 79, "a*": 3, "b*": 6, "C*": 7}, "sunlight_absorbed_by_an_opaque_piece_percent": 41, "daylight_through_a_10_nm_film_percent": 23, "width_of_hyperbolic_range_eV": 0.0, "absorption_of_a_small_sphere_in_water_um2_per_um3": {"400 to 700 nm": 14, "700 to 1350 nm": 3.8}, "mean_interband_ε2_from_800_to_2500_nm": 41}, "structure": {"cell": {"a": 7.035, "c": 3.419}, "sites": [["Ti", "3f", 0.4137, 0, 0], ["Ti", "3g", 0.7363, 0, 0.5], ["Pt", "1a", 0, 0, 0], ["As", "2d", "1/3", "2/3", 0.5]], "relaxed_in": "r²SCAN", "starting_structure": "a calculated one from the Alexandria database"}, "ground_state": {"method": "r²SCAN", "program": "dft", "energy_above_hull_meV_per_atom": 41, "magnetic_order": "none"}, "notes_on_the_results": {"notes": ["The free electrons' plasma energy is 3.15 eV (2.1 across c and 4.6 along c). The plasmon is given for light polarised along c, where the crystal conducts best. That polarisation's ε₁ first rises through zero at 1.00 eV, but with an ε₂ of 33 that is too damped to count as a plasmon. The lowest zero that is sharp, or has little loss, is the plasmon at 17.70 eV.", "Up to 8 eV, the mean ε₂ of the transitions between bands has local peaks of 42 at 1.4 eV and 9.3 at 6.4 eV. For light polarised along c, the ε₂ of the transitions between bands is already over 1 at 0.3 eV, the lowest energy that is looked at, so no onset is given. A clear window, in which it stays under 1 just above the plasmon, is looked for only where the plasmon lies under 5 eV.", "At 633 nm, depending on the polarisation, it reflects 58% across c and 66% along c, a contrast of 8 points.", "The absorption of a small sphere of it in water has no strong, clear peak between 0.5 and 5 eV, but rises to 57 μm² per μm³ by 5 eV. The sphere's plasmon needs ε₁ near −3.5 and a small ε₂.", "From 0.3 eV, the lowest energy that is looked at, to 1.00 eV, ε₁ is negative for one polarisation and positive for another, and that is the widest of several such stretches. But to count as hyperbolic it has to be larger in size than ε₂ in both, and no such range is 0.05 eV wide. Within that stretch it comes nearest at 0.88 eV, where ε is 14 + 36i across c and −15 + 35i along c."]}, "run_times": {"this_property": ["r²SCAN single point with independent-particle optics (9 atoms, 468 k-points, 142 bands, k·p interpolation between the k-points): 1.7 min on 4 vCPUs (AMD EPYC)."]}}